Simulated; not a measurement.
{"material": "amorphous Ta₀.₉La₀.₁O₂.₄ on GaSb", "family": "amorphous insulators on silicon, germanium and other cubic channels", "design": {"channel": "GaSb", "host": "Ta", "guest": "La", "share": 0.1, "nitrogen": 0}, "what": "one periodic stack of amorphous Ta₀.₉La₀.₁O₂.₄ and GaSb(001), with two interfaces", "formula": "Ga48La4Ta38O113Sb40", "method": "A stack is periodic, with two abrupt interfaces on GaSb(001), and has no native oxide, interlayer, hydrogen or fixed charge. Both of the channel's faces end in Ga. The insulator has just enough extra anions to take the electrons of the faces' cut bonds. The insulator was melted and quenched between the faces by the learned potential PET-MAD, with every mass set to 25 u, under restraints that keep the channel whole, its back bonds free of anions, the anions apart and the film unpolarised. Then r²SCAN relaxed it for up to about eight steps at one k-point, with the channel's inner planes held, and lined up the two sides by the potentials at their atoms. The insulator's edges are medians over 6 cells of the glass alone, which PET-MAD quenched and r²SCAN relaxed. They are from PBE0 with 1/ε∞ of exact exchange, in one snapshot of PET-MAD's zero-point and 300 K vibrations. The channel's edges are HSE06's at r²SCAN's lattice, with the valence edge raised as spin–orbit coupling raises r²SCAN's. The code is our DFT code, but for the channel's lattice and spin–orbit shift and the glass's ε∞, which are VASP's.", "check_against_measurements": {"summary": "This method failed its check, against internal photoemission from one group on 12 channels and photoemission from seven groups on silicon. Between channels, a change in the insulator's conduction edge over the channel's valence edge was 0.68 eV off (root mean square), where 0.5 was allowed and predicting no change gives 0.70. A change of insulator was 0.69 eV off for electrons, against 0.64, and 0.87 for holes, against 0.92. Without silica, both were about twice as far off as predicting no change. Against internal photoemission, the conduction edges of insulators other than silica lay 0.5 eV too low on silicon, on average, and 0.5 eV too high on germanium. Barriers for holes were 0.7 eV too high on average, and Al₂O₃'s and HfO₂'s on silicon 0.9 to 2.3 eV too high. Nine of the alloy channels weren't compared, SiGe among them. The channel's gap, which the barrier for electrons subtracts, is unchecked, as are the density, the permittivity and the bonds.", "properties": {}}, "caveats": ["The potential feels no long-range field, and it sets where the ions near the interface end up, and so the interface's dipole. Melting eight pairs again in r²SCAN moved their mean barriers by up to 0.7 eV, and the standard errors leave that out.", "A stack has a gap if r²SCAN gives it over 0.3 eV at its one k-point. The others are averaged in, and the mean is unsound if they are the majority.", "By our own rule, a cell is partly crystallised if its cations' strongest Bragg peak is over half a perfect crystal's. Glassy ones have 0.15 to 0.4 of it, and some lie between.", "The hybrid's gaps of these glasses can miss those of real films by about 2 eV either way. Silica's is 9.9 eV against a measured 8.9 (Afanas'ev and Stesmans, 2000)."], "this_stack": {"electron_barrier_ev": 1.496, "hole_barrier_ev": 3.56, "r2scan_gap_at_one_k_point_ev": 1.17}, "mean_of_all_stacks": {"electron_barrier_ev": 1.323, "hole_barrier_ev": 3.733, "percent_with_a_gap": 100.0}, "partly_crystallised": false, "strongest_bragg_peak_of_the_cations": 0.176, "mean_atom_of_the_channel_faces": {"bonds_to_insulator_anions": 2.125, "bonds_to_insulator_cations": 0.0, "bonds_along_the_face": 0.0, "share_with_under_four_bonds": 0.062}, "largest_force_left_ev_angstrom": 0.063, "quench_ps": 14.1, "structure_from_learned_potential": {"lattice_angstrom": [[12.272, 0.0, 0.0], [0.0, 12.272, 0.0], [0.0, 0.0, 33.854]], "sites_fractional": [["Ga", 0.0428, 0.0232, 0.4542], ["Ga", 0.2511, 0.2168, 0.4543], ["Ga", 0.008, 0.526, 0.4482], ["Ga", 0.2848, 0.7955, 0.4517], ["Ga", 0.472, 0.9737, 0.433], ["Ga", 0.7238, 0.2492, 0.4485], ["Ga", 0.5421, 0.5256, 0.4537], ["Ga", 0.68, 0.7527, 0.4769], ["Sb", 0.1325, 0.372, 0.4135], ["Sb", 0.3775, 0.1355, 0.3994], ["Sb", 0.1276, 0.8758, 0.4057], ["Sb", 0.3811, 0.6283, 0.4135], ["Sb", 0.6321, 0.3895, 0.4015], ["Sb", 0.8775, 0.1239, 0.4142], ["Sb", 0.6375, 0.8621, 0.4092], ["Sb", 0.8626, 0.6429, 0.411], ["Ga", 0.0007, 0.2511, 0.3657], ["Ga", 0.2484, 0.9997, 0.3603], ["Ga", 0.9962, 0.745, 0.3634], ["Ga", 0.2523, 0.501, 0.3658], ["Ga", 0.5089, 0.2607, 0.3594], ["Ga", 0.7565, 0.0016, 0.3645], ["Ga", 0.5001, 0.7473, 0.3634], ["Ga", 0.7659, 0.5128, 0.3611], ["Sb", 0.125, 0.125, 0.3172], ["Sb", 0.375, 0.375, 0.3172], ["Sb", 0.125, 0.625, 0.3172], ["Sb", 0.375, 0.875, 0.3172], ["Sb", 0.625, 0.125, 0.3172], ["Sb", 0.875, 0.375, 0.3172], ["Sb", 0.625, 0.625, 0.3172], ["Sb", 0.875, 0.875, 0.3172], ["Ga", 0.0, 0.0, 0.2719], ["Ga", 0.25, 0.25, 0.2719], ["Ga", 0.0, 0.5, 0.2719], ["Ga", 0.25, 0.75, 0.2719], ["Ga", 0.5, 0.0, 0.2719], ["Ga", 0.75, 0.25, 0.2719], ["Ga", 0.5, 0.5, 0.2719], ["Ga", 0.75, 0.75, 0.2719], ["Sb", 0.125, 0.375, 0.2266], ["Sb", 0.375, 0.125, 0.2266], ["Sb", 0.125, 0.875, 0.2266], ["Sb", 0.375, 0.625, 0.2266], ["Sb", 0.625, 0.375, 0.2266], ["Sb", 0.875, 0.125, 0.2266], ["Sb", 0.625, 0.875, 0.2266], ["Sb", 0.875, 0.625, 0.2266], ["Ga", 0.0, 0.25, 0.1813], ["Ga", 0.25, 0.0, 0.1813], ["Ga", 0.0, 0.75, 0.1813], ["Ga", 0.25, 0.5, 0.1813], ["Ga", 0.5, 0.25, 0.1813], ["Ga", 0.75, 0.0, 0.1813], ["Ga", 0.5, 0.75, 0.1813], ["Ga", 0.75, 0.5, 0.1813], ["Sb", 0.125, 0.125, 0.1359], ["Sb", 0.375, 0.375, 0.1359], ["Sb", 0.125, 0.625, 0.1359], ["Sb", 0.375, 0.875, 0.1359], ["Sb", 0.625, 0.125, 0.1359], ["Sb", 0.875, 0.375, 0.1359], ["Sb", 0.625, 0.625, 0.1359], ["Sb", 0.875, 0.875, 0.1359], ["Ga", 0.9976, 0.0025, 0.0929], ["Ga", 0.2512, 0.2494, 0.0909], ["Ga", 0.0021, 0.4941, 0.0865], ["Ga", 0.2495, 0.7481, 0.0912], ["Ga", 0.5047, 0.9975, 0.0915], ["Ga", 0.7406, 0.255, 0.0878], ["Ga", 0.4989, 0.5004, 0.0883], ["Ga", 0.7537, 0.7448, 0.0904], ["Sb", 0.1339, 0.3687, 0.0416], ["Sb", 0.3846, 0.1283, 0.0491], ["Sb", 0.1164, 0.874, 0.05], ["Sb", 0.3566, 0.6148, 0.0455], ["Sb", 0.625, 0.384, 0.0397], ["Sb", 0.8829, 0.1276, 0.0465], ["Sb", 0.6249, 0.8656, 0.0463], ["Sb", 0.8731, 0.63, 0.0386], ["Ga", 0.0145, 0.2386, 0.9952], ["Ga", 0.25, 0.0014, 0.0136], ["Ga", 0.9875, 0.7805, 0.9967], ["Ga", 0.2575, 0.4698, 0.9856], ["Ga", 0.4624, 0.2829, 0.0004], ["Ga", 0.7836, 0.9699, 0.01], ["Ga", 0.4977, 0.7305, 0.005], ["Ga", 0.7319, 0.5936, 0.9804], ["O", 0.2237, 0.8231, 0.7013], ["O", 0.514, 0.8841, 0.6976], ["Ta", 0.4973, 0.2761, 0.5077], ["O", 0.8858, 0.0609, 0.901], ["O", 0.5071, 0.4249, 0.9237], ["Ta", 0.8205, 0.0034, 0.7814], ["Ta", 0.2627, 0.4472, 0.6784], ["Ta", 0.1118, 0.8205, 0.9087], ["O", 0.3517, 0.3554, 0.9751], ["O", 0.5772, 0.6057, 0.981], ["O", 0.4866, 0.6313, 0.8866], ["Ta", 0.0953, 0.6012, 0.7491], ["Ta", 0.3948, 0.3032, 0.9086], ["La", 0.3452, 0.045, 0.8289], ["Ta", 0.5463, 0.8624, 0.5623], ["O", 0.8036, 0.3872, 0.5681], ["O", 0.378, 0.7628, 0.7486], ["Ta", 0.182, 0.11, 0.9254], ["O", 0.6336, 0.71, 0.7386], ["O", 0.7356, 0.1736, 0.5865], ["Ta", 0.0521, 0.2067, 0.5716], ["O", 0.0896, 0.4533, 0.7475], ["O", 0.3379, 0.5656, 0.9517], ["O", 0.2647, 0.8084, 0.9085], ["O", 0.7302, 0.9376, 0.7436], ["O", 0.7322, 0.8582, 0.8911], ["Ta", 0.1828, 0.7003, 0.6691], ["La", 0.5016, 0.5731, 0.73], ["O", 0.0467, 0.6592, 0.6984], ["O", 0.7245, 0.0018, 0.9592], ["La", 0.8921, 0.7062, 0.642], ["O", 0.9666, 0.0771, 0.775], ["O", 0.2522, 0.2481, 0.9176], ["O", 0.8161, 0.7916, 0.496], ["O", 0.5679, 0.5604, 0.7969], ["O", 0.01, 0.75, 0.5394], ["O", 0.3467, 0.9963, 0.7514], ["Ta", 0.9746, 0.0926, 0.6469], ["Ta", 0.998, 0.7703, 0.8079], ["O", 0.2416, 0.3375, 0.7171], ["O", 0.3286, 0.42, 0.7856], ["Ta", 0.8972, 0.3613, 0.5234], ["O", 0.566, 0.6297, 0.6638], ["Ta", 0.7577, 0.419, 0.6915], ["O", 0.8133, 0.5454, 0.6746], ["O", 0.1869, 0.1024, 0.9803], ["O", 0.429, 0.9486, 0.5553], ["O", 0.7303, 0.4725, 0.9479], ["Ta", 0.9134, 0.217, 0.7459], ["O", 0.9203, 0.8812, 0.7838], ["O", 0.2009, 0.5989, 0.7927], ["O", 0.6349, 0.4454, 0.7183], ["Ta", 0.3618, 0.9018, 0.7124], ["O", 0.8695, 0.8739, 0.5835], ["Ta", 0.8222, 0.6943, 0.8916], ["O", 0.9656, 0.224, 0.523], ["O", 0.9656, 0.4741, 0.4981], ["O", 0.3756, 0.6342, 0.8227], ["O", 0.314, 0.9058, 0.9799], ["O", 0.1087, 0.6247, 0.4718], ["O", 0.0445, 0.3686, 0.5675], ["O", 0.8344, 0.0275, 0.6417], ["Ta", 0.1178, 0.4821, 0.5998], ["O", 0.8134, 0.0062, 0.5307], ["O", 0.7175, 0.3261, 0.6472], ["O", 0.1286, 0.48, 0.9537], ["O", 0.592, 0.7965, 0.8251], ["O", 0.3592, 0.2125, 0.498], ["O", 0.0837, 0.9961, 0.6559], ["O", 0.1021, 0.1509, 0.8726], ["O", 0.9415, 0.1557, 0.6973], ["Ta", 0.6015, 0.6141, 0.6126], ["O", 0.2868, 0.7735, 0.6324], ["O", 0.7894, 0.329, 0.4885], ["O", 0.0752, 0.7407, 0.9543], ["O", 0.0181, 0.9495, 0.5014], ["O", 0.75, 0.9896, 0.8277], ["Ta", 0.7713, 0.33, 0.9562], ["O", 0.1835, 0.1608, 0.5576], ["Ta", 0.8345, 0.9334, 0.9228], ["O", 0.0297, 0.1886, 0.9425], ["O", 0.6878, 0.2067, 0.9704], ["O", 0.3149, 0.8577, 0.8248], ["O", 0.5007, 0.9908, 0.9567], ["O", 0.8791, 0.7298, 0.8398], ["O", 0.4623, 0.759, 0.9519], ["Ta", 0.208, 0.9071, 0.6338], ["O", 0.5965, 0.2025, 0.4767], ["O", 0.6345, 0.6142, 0.4793], ["O", 0.1691, 0.5572, 0.874], ["O", 0.7379, 0.6609, 0.6034], ["O", 0.3029, 0.0283, 0.9081], ["O", 0.9702, 0.6393, 0.7784], ["O", 0.4917, 0.4157, 0.4897], ["Ta", 0.6558, 0.8334, 0.7116], ["O", 0.1538, 0.4052, 0.8219], ["O", 0.4059, 0.4555, 0.6758], ["O", 0.65, 0.9498, 0.5891], ["O", 0.9971, 0.5466, 0.617], ["Ta", 0.278, 0.4993, 0.833], ["O", 0.097, 0.9659, 0.9193], ["O", 0.4292, 0.2094, 0.8702], ["O", 0.3199, 0.979, 0.6638], ["O", 0.5161, 0.7233, 0.5844], ["Ta", 0.9035, 0.8753, 0.528], ["O", 0.8152, 0.2787, 0.9067], ["O", 0.1363, 0.7717, 0.7739], ["O", 0.7827, 0.1521, 0.7628], ["O", 0.3694, 0.9166, 0.4655], ["O", 0.8985, 0.3374, 0.9833], ["Ta", 0.6827, 0.3234, 0.5925], ["O", 0.9581, 0.0822, 0.5861], ["O", 0.5965, 0.8346, 0.5129], ["Ta", 0.0805, 0.1347, 0.8142], ["Ta", 0.1321, 0.6817, 0.5207], ["Ta", 0.3872, 0.8851, 0.9325], ["Ta", 0.2885, 0.7445, 0.7932], ["O", 0.0137, 0.3617, 0.8902], ["Ta", 0.1958, 0.3412, 0.7727], ["Ta", 0.597, 0.0966, 0.9418], ["O", 0.479, 0.9069, 0.8839], ["O", 0.2365, 0.7858, 0.5065], ["Ta", 0.4794, 0.568, 0.9363], ["O", 0.752, 0.805, 0.6723], ["O", 0.2402, 0.5846, 0.7108], ["Ta", 0.7885, 0.0226, 0.5862], ["O", 0.0884, 0.7811, 0.8541], ["O", 0.9346, 0.5862, 0.902], ["O", 0.4886, 0.2149, 0.9484], ["O", 0.1725, 0.5685, 0.5557], ["O", 0.1986, 0.9424, 0.5822], ["O", 0.6054, 0.4625, 0.5982], ["Ta", 0.9511, 0.211, 0.8907], ["O", 0.0401, 0.2235, 0.6286], ["O", 0.5283, 0.0142, 0.8153], ["O", 0.8889, 0.8925, 0.9781], ["O", 0.5569, 0.279, 0.5592], ["O", 0.0835, 0.7876, 0.6385], ["O", 0.7704, 0.6989, 0.9442], ["O", 0.8587, 0.3527, 0.7272], ["O", 0.2129, 0.5708, 0.6373], ["O", 0.1639, 0.1033, 0.4707], ["O", 0.1946, 0.3771, 0.6327], ["O", 0.2223, 0.1999, 0.7984], ["La", 0.2638, 0.0045, 0.5238], ["Ta", 0.6022, 0.9396, 0.8522], ["O", 0.9348, 0.1945, 0.8364], ["Ta", 0.5663, 0.6513, 0.8385], ["O", 0.1409, 0.0033, 0.8166], ["O", 0.7005, 0.6267, 0.866], ["O", 0.0471, 0.2591, 0.77], ["Ta", 0.0624, 0.4977, 0.9058], ["O", 0.9316, 0.8213, 0.9058], ["O", 0.6293, 0.0688, 0.8903], ["O", 0.3504, 0.422, 0.8724]]}, "structure_after_r2scan": {"lattice_angstrom": [[12.272, 0.0, 0.0], [0.0, 12.272, 0.0], [0.0, 0.0, 33.854]], "sites_fractional": [["Ga", 0.0376, 0.0258, 0.4546], ["Ga", 0.2474, 0.2167, 0.4543], ["Ga", 0.0061, 0.5234, 0.4475], ["Ga", 0.2811, 0.7963, 0.4517], ["Ga", 0.4676, 0.977, 0.4345], ["Ga", 0.72, 0.25, 0.4472], ["Ga", 0.5399, 0.5273, 0.4534], ["Ga", 0.6767, 0.7549, 0.475], ["Sb", 0.1304, 0.3716, 0.4139], ["Sb", 0.3749, 0.1367, 0.3994], ["Sb", 0.1243, 0.8778, 0.4062], ["Sb", 0.3783, 0.6297, 0.4144], ["Sb", 0.6302, 0.3927, 0.4012], ["Sb", 0.8739, 0.1246, 0.4142], ["Sb", 0.6307, 0.866, 0.4092], ["Sb", 0.8619, 0.6424, 0.4112], ["Ga", 0.9994, 0.2509, 0.3655], ["Ga", 0.2474, 0.9985, 0.3602], ["Ga", 0.9959, 0.7447, 0.3631], ["Ga", 0.2517, 0.5008, 0.3658], ["Ga", 0.5086, 0.2609, 0.3594], ["Ga", 0.7551, 0.0008, 0.3643], ["Ga", 0.4976, 0.7462, 0.3633], ["Ga", 0.7662, 0.5133, 0.3605], ["Sb", 0.125, 0.125, 0.3172], ["Sb", 0.375, 0.375, 0.3172], ["Sb", 0.125, 0.625, 0.3172], ["Sb", 0.375, 0.875, 0.3172], ["Sb", 0.625, 0.125, 0.3172], ["Sb", 0.875, 0.375, 0.3172], ["Sb", 0.625, 0.625, 0.3172], ["Sb", 0.875, 0.875, 0.3172], ["Ga", 0.0, 0.0, 0.2719], ["Ga", 0.25, 0.25, 0.2719], ["Ga", 0.0, 0.5, 0.2719], ["Ga", 0.25, 0.75, 0.2719], ["Ga", 0.5, 0.0, 0.2719], ["Ga", 0.75, 0.25, 0.2719], ["Ga", 0.5, 0.5, 0.2719], ["Ga", 0.75, 0.75, 0.2719], ["Sb", 0.125, 0.375, 0.2266], ["Sb", 0.375, 0.125, 0.2266], ["Sb", 0.125, 0.875, 0.2266], ["Sb", 0.375, 0.625, 0.2266], ["Sb", 0.625, 0.375, 0.2266], ["Sb", 0.875, 0.125, 0.2266], ["Sb", 0.625, 0.875, 0.2266], ["Sb", 0.875, 0.625, 0.2266], ["Ga", 0.0, 0.25, 0.1813], ["Ga", 0.25, 0.0, 0.1813], ["Ga", 0.0, 0.75, 0.1813], ["Ga", 0.25, 0.5, 0.1813], ["Ga", 0.5, 0.25, 0.1813], ["Ga", 0.75, 0.0, 0.1813], ["Ga", 0.5, 0.75, 0.1813], ["Ga", 0.75, 0.5, 0.1813], ["Sb", 0.125, 0.125, 0.1359], ["Sb", 0.375, 0.375, 0.1359], ["Sb", 0.125, 0.625, 0.1359], ["Sb", 0.375, 0.875, 0.1359], ["Sb", 0.625, 0.125, 0.1359], ["Sb", 0.875, 0.375, 0.1359], ["Sb", 0.625, 0.625, 0.1359], ["Sb", 0.875, 0.875, 0.1359], ["Ga", 0.9963, 0.0036, 0.0931], ["Ga", 0.2489, 0.2516, 0.0912], ["Ga", 0.0006, 0.4953, 0.0865], ["Ga", 0.2466, 0.7504, 0.0913], ["Ga", 0.5033, 0.9993, 0.0917], ["Ga", 0.738, 0.258, 0.0879], ["Ga", 0.4968, 0.5033, 0.0886], ["Ga", 0.7523, 0.7461, 0.0903], ["Sb", 0.1301, 0.3694, 0.0412], ["Sb", 0.384, 0.1318, 0.0493], ["Sb", 0.1149, 0.8764, 0.0495], ["Sb", 0.3536, 0.617, 0.045], ["Sb", 0.6229, 0.3883, 0.0393], ["Sb", 0.8793, 0.1287, 0.0468], ["Sb", 0.6212, 0.8665, 0.0458], ["Sb", 0.8725, 0.633, 0.038], ["Ga", 0.0064, 0.2407, 0.9961], ["Ga", 0.2477, 0.0068, 0.0146], ["Ga", 0.9841, 0.7857, 0.9965], ["Ga", 0.2547, 0.4753, 0.9867], ["Ga", 0.4588, 0.2863, 0.0011], ["Ga", 0.7785, 0.9727, 0.0105], ["Ga", 0.4927, 0.7349, 0.0044], ["Ga", 0.7287, 0.5986, 0.981], ["O", 0.2211, 0.8206, 0.7015], ["O", 0.509, 0.8861, 0.6963], ["Ta", 0.4935, 0.2776, 0.5068], ["O", 0.8812, 0.0688, 0.9011], ["O", 0.5048, 0.4252, 0.9252], ["Ta", 0.8132, 0.0034, 0.7799], ["Ta", 0.2619, 0.4486, 0.6776], ["Ta", 0.1054, 0.826, 0.9084], ["O", 0.3474, 0.3585, 0.9757], ["O", 0.5737, 0.6108, 0.9815], ["O", 0.4878, 0.6303, 0.8866], ["Ta", 0.0909, 0.6048, 0.7503], ["Ta", 0.39, 0.3056, 0.9101], ["La", 0.3425, 0.0485, 0.8307], ["Ta", 0.5409, 0.8633, 0.5605], ["O", 0.7959, 0.3881, 0.5668], ["O", 0.3764, 0.7643, 0.7486], ["Ta", 0.1754, 0.115, 0.9266], ["O", 0.6297, 0.7126, 0.7387], ["O", 0.7309, 0.1739, 0.5865], ["Ta", 0.0462, 0.2075, 0.5713], ["O", 0.0875, 0.4563, 0.7499], ["O", 0.3376, 0.5679, 0.9519], ["O", 0.2583, 0.8145, 0.9085], ["O", 0.7214, 0.9367, 0.7425], ["O", 0.7268, 0.8654, 0.8918], ["Ta", 0.1792, 0.699, 0.6689], ["La", 0.501, 0.5735, 0.7298], ["O", 0.0437, 0.6587, 0.6991], ["O", 0.7201, 0.0067, 0.9597], ["La", 0.8878, 0.7071, 0.6402], ["O", 0.9588, 0.0823, 0.7781], ["O", 0.2467, 0.2527, 0.9188], ["O", 0.8119, 0.7956, 0.4954], ["O", 0.5642, 0.5626, 0.7969], ["O", 0.0057, 0.7478, 0.5383], ["O", 0.3421, 0.9961, 0.7512], ["Ta", 0.9689, 0.0928, 0.6468], ["Ta", 0.991, 0.776, 0.8076], ["O", 0.2388, 0.3427, 0.7176], ["O", 0.3278, 0.4205, 0.7868], ["Ta", 0.8924, 0.3634, 0.5225], ["O", 0.5624, 0.6386, 0.6636], ["Ta", 0.7554, 0.4188, 0.6908], ["O", 0.8108, 0.545, 0.6736], ["O", 0.1806, 0.1059, 0.9812], ["O", 0.4222, 0.9476, 0.554], ["O", 0.7261, 0.4795, 0.9477], ["Ta", 0.9103, 0.2178, 0.746], ["O", 0.9178, 0.8841, 0.7797], ["O", 0.2015, 0.6002, 0.7925], ["O", 0.6326, 0.4463, 0.7176], ["Ta", 0.358, 0.9032, 0.7119], ["O", 0.8663, 0.874, 0.5834], ["Ta", 0.8184, 0.7014, 0.8917], ["O", 0.9607, 0.226, 0.5228], ["O", 0.9631, 0.4766, 0.4983], ["O", 0.373, 0.6382, 0.8234], ["O", 0.311, 0.911, 0.9804], ["O", 0.1051, 0.6243, 0.4702], ["O", 0.0391, 0.37, 0.5682], ["O", 0.8285, 0.029, 0.6414], ["Ta", 0.1164, 0.4829, 0.5988], ["O", 0.8105, 0.007, 0.5307], ["O", 0.7166, 0.3265, 0.6467], ["O", 0.1242, 0.4905, 0.9545], ["O", 0.5861, 0.8005, 0.8263], ["O", 0.3549, 0.2147, 0.4975], ["O", 0.0771, 0.9957, 0.657], ["O", 0.0957, 0.1565, 0.8738], ["O", 0.9395, 0.155, 0.698], ["Ta", 0.5956, 0.6165, 0.6122], ["O", 0.2813, 0.7742, 0.6327], ["O", 0.7886, 0.3307, 0.4864], ["O", 0.0714, 0.7455, 0.954], ["O", 0.0167, 0.9502, 0.502], ["O", 0.7464, 0.9895, 0.8268], ["Ta", 0.7644, 0.3368, 0.9578], ["O", 0.1779, 0.1609, 0.5579], ["Ta", 0.8303, 0.941, 0.9231], ["O", 0.0244, 0.1953, 0.9431], ["O", 0.6817, 0.2117, 0.9712], ["O", 0.3083, 0.8615, 0.8242], ["O", 0.4979, 0.9937, 0.9569], ["O", 0.8704, 0.7459, 0.8393], ["O", 0.4567, 0.7635, 0.9514], ["Ta", 0.2001, 0.9075, 0.6343], ["O", 0.5936, 0.2052, 0.4761], ["O", 0.6299, 0.6169, 0.4799], ["O", 0.1679, 0.5608, 0.874], ["O", 0.7323, 0.6619, 0.6027], ["O", 0.2964, 0.0326, 0.9092], ["O", 0.9676, 0.6398, 0.781], ["O", 0.4899, 0.4172, 0.4892], ["Ta", 0.6506, 0.8327, 0.7098], ["O", 0.1524, 0.4077, 0.8225], ["O", 0.4055, 0.4568, 0.6757], ["O", 0.6449, 0.95, 0.588], ["O", 0.9984, 0.55, 0.6171], ["Ta", 0.2766, 0.5022, 0.8339], ["O", 0.0913, 0.9707, 0.92], ["O", 0.4243, 0.21, 0.8722], ["O", 0.3113, 0.9806, 0.6641], ["O", 0.5122, 0.7239, 0.5832], ["Ta", 0.9009, 0.875, 0.5278], ["O", 0.8106, 0.2854, 0.9084], ["O", 0.1326, 0.7703, 0.7734], ["O", 0.7776, 0.1505, 0.7608], ["O", 0.3636, 0.9182, 0.4659], ["O", 0.8913, 0.3421, 0.985], ["Ta", 0.677, 0.3243, 0.5921], ["O", 0.9531, 0.0828, 0.586], ["O", 0.5931, 0.8375, 0.5114], ["Ta", 0.0762, 0.14, 0.8154], ["Ta", 0.128, 0.6798, 0.5192], ["Ta", 0.3812, 0.8903, 0.9327], ["Ta", 0.2861, 0.7466, 0.793], ["O", 0.0108, 0.3693, 0.8919], ["Ta", 0.1944, 0.3438, 0.7734], ["Ta", 0.5928, 0.1005, 0.9421], ["O", 0.4724, 0.9148, 0.8834], ["O", 0.2315, 0.7851, 0.5065], ["Ta", 0.4786, 0.5694, 0.9368], ["O", 0.7505, 0.8051, 0.6716], ["O", 0.2375, 0.5847, 0.7104], ["Ta", 0.7825, 0.0233, 0.5857], ["O", 0.0822, 0.7869, 0.8535], ["O", 0.9322, 0.5961, 0.9011], ["O", 0.4824, 0.2165, 0.9494], ["O", 0.1709, 0.5674, 0.5548], ["O", 0.1919, 0.9438, 0.583], ["O", 0.6001, 0.4642, 0.5996], ["Ta", 0.9451, 0.2199, 0.8913], ["O", 0.0338, 0.2242, 0.6285], ["O", 0.525, 0.0209, 0.8157], ["O", 0.8849, 0.898, 0.9783], ["O", 0.5532, 0.2815, 0.5586], ["O", 0.0782, 0.7876, 0.6393], ["O", 0.766, 0.7039, 0.944], ["O", 0.8537, 0.3526, 0.7276], ["O", 0.2128, 0.5716, 0.6368], ["O", 0.1585, 0.1056, 0.4714], ["O", 0.1939, 0.3784, 0.6319], ["O", 0.2198, 0.2026, 0.8], ["La", 0.2568, 0.0033, 0.5232], ["Ta", 0.5978, 0.9444, 0.8525], ["O", 0.9326, 0.2089, 0.8367], ["Ta", 0.5645, 0.6539, 0.8385], ["O", 0.134, 0.0075, 0.8183], ["O", 0.7, 0.6303, 0.8652], ["O", 0.0474, 0.2584, 0.7691], ["Ta", 0.0594, 0.5057, 0.9064], ["O", 0.9267, 0.8274, 0.9063], ["O", 0.625, 0.0728, 0.8904], ["O", 0.3483, 0.4242, 0.8732]]}, "definitions": "The barrier for holes is the channel's valence edge less the insulator's, and that for electrons is the insulator's conduction edge less the channel's. By our own rule, the glass's valence edge passes over one filled level for every 20 anions, which in oxides usually puts it 0.2 to 0.7 eV under the highest, and with nitrogen can put it further. Its conduction edge passes over up to as many empty levels that are spread over fewer than ten atoms.", "run_times": ["r²SCAN and HSE06 on the channel's crystal in our DFT code (8 atoms): 64 s on 16 vCPUs (AMD EPYC).", "melt, quench and vibrations of the glass with PET-MAD, 6 runs (102 atoms): 1,970 to 2,643 s each on 4 vCPUs (AMD EPYC).", "r²SCAN relaxation of the glass in our DFT code, 6 runs (102 atoms): 142 to 890 s each on 16 vCPUs (AMD EPYC, Intel Xeon).", "levels of the glass in our DFT code, once with HSE06 and twice with dielectric-dependent PBE0, 6 runs (102 atoms): 246 to 553 s each on 16 vCPUs (AMD EPYC).", "melt and quench of the insulator on the channel with PET-MAD, 10 runs (243 atoms): 782 to 2,846 s each on 16 vCPUs (AMD EPYC, Intel Xeon).", "r²SCAN relaxation of the stack in our DFT code, 10 runs (243 atoms): 350 to 1,229 s each on 16 vCPUs (AMD EPYC, Intel Xeon)."]}